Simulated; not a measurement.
{"formula": "Y2Rh12P7", "space_group": "P-3", "property": "plasma frequency and Fermi velocity", "method": {"name": "r²SCAN", "program": "The DFT code and BoltzTraP2 26.3.1", "known_error": "In our tests on 28 metals, its plasma frequencies missed the measured ones by 13% in the median and were mostly too high, most of all in the magnets Fe and FeSn, at 1.7 and 2.6 times the measured."}, "notes": ["BoltzTraP2 interpolated the bands from 926 irreducible k-points. The sums over the Fermi surface are at 300 K, without spin–orbit coupling. The plasma frequency is Drude's, unscreened. All electrons are taken to have one mean free path λ, which isn't calculated. Correlations that make electrons heavier are left out."], "values": {"plasma_frequency_eV": 2.31, "rms_fermi_velocity_1e5_m_per_s": 2.22, "resistivity_times_mean_free_path_1e-16_ohm_m2": 23.6, "lowest_plasma_frequency_eV": 1.9, "highest_plasma_frequency_eV": 2.97, "resistivity_times_mean_free_path_along_best_axis_1e-16_ohm_m2": 14.6, "resistivity_times_mean_free_path_along_worst_axis_1e-16_ohm_m2": 34.1}, "structure": {"cell": {"a": 9.522, "c": 3.855}, "sites": [["Y", "2d", "1/3", "2/3", 0.2492], ["Rh", "6g", 0.0675, 0.4494, 0.7495], ["Rh", "6g", 0.1093, 0.2611, 0.25], ["P", "1a", 0, 0, 0], ["P", "6g", 0.1194, 0.7141, 0.745]], "relaxed_in": "r²SCAN", "starting_structure": "a calculated one from the Materials Project"}, "ground_state": {"method": "r²SCAN", "program": "dft", "energy_above_hull_meV_per_atom": 19, "magnetic_order": "none"}, "notes_on_the_results": {"notes": ["The plasma frequency is 1.90 eV in the ab plane and 2.97 along c, with a root mean square of 2.31. On their own k-mesh, these sums have 0.60 states per eV and atom at the Fermi level.", "The resistivity times λ is 34.1 × 10⁻¹⁶ Ω m² in the ab plane and 14.6 along c, with a harmonic mean of 23.6."]}, "run_times": {"this_property": ["r²SCAN single point with band energies, 8 runs (21 atoms, 160 k-points): from 15 s (bands at 55 k-points) to 55 s (bands at 320 k-points) on 16 vCPUs (AMD EPYC), summing to 5.1 min.", "BoltzTraP2, band interpolation and Boltzmann transport, 4 runs (21 atoms, 7 bands): from 5 s (55 irreducible k-points) to 8 s (926 irreducible k-points) on 4 vCPUs (AMD EPYC), summing to 23 s.", "Together these used 83 vCPU-minutes."]}}